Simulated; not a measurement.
{"formula": "Sc6MnRu5", "space_group": "Immm", "property": "altermagnetism and spin splitting", "method": {"name": "r²SCAN", "program": "dft", "known_error": "Its classing of a given order agreed with a second analysis for all 137 antiferromagnets in our tests, so it is as sure as the calculated order and structure."}, "notes": ["In the calculated order, spins are parallel out to 4.55 Å, and opposed in all of the Mn–Mn pairs at 6.46 Å and in half at 7.87 Å. The real crystal's pattern can be another.", "The remaining notes are on the crystal's structure and ground state.", "r²SCAN can give a metal moments that are too large, or that the real one lacks, and can choose the wrong order."], "values": {"is_altermagnet": false, "largest_spin_moment_within_a_sphere_μB": 3.89}, "structure": {"cell": {"a": 4.546, "b": 6.458, "c": 13.618}, "sites": [["Sc", "4g", 0, 0.2637, 0], ["Sc", "8l", 0, 0.2427, 0.3281], ["Mn", "2b", 0, 0.5, 0.5], ["Ru", "2c", 0.5, 0.5, 0], ["Ru", "4i", 0, 0, 0.1595], ["Ru", "4j", 0.5, 0, 0.3322]], "relaxed_in": "r²SCAN", "starting_structure": "a calculated one from the Alexandria database"}, "ground_state": {"method": "r²SCAN", "program": "dft", "energy_above_hull_meV_per_atom": 0, "magnetic_order": "antiferromagnetic"}, "notes_on_the_results": {"notes": ["It isn't an altermagnet, since a translation takes one spin's atoms to the other's, which makes the two spins' bands the same at every k-point. None of the orders that were searched is one."]}}